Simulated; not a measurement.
{"formula": "AgVOF4", "space_group": "P2_1/c", "property": "refractive index and optical absorption", "method": {"name": "r²SCAN by independent particles, moved to HSE06's gap, without excitons, local fields, phonons or spin–orbit coupling", "program": "dft", "known_error": "In our tests on 54 crystals with direct gaps over 1.2 eV, it missed the refractive index measured below the gap by 3% on average, while Abbe numbers were about a quarter too high, and absorption near the edge was often only half the measured."}, "notes": ["The onsets share the error of HSE06's gap. In our tests on 25 oxides of early transition metals to which it gave 2 to 4 eV, HSE06 missed the measured gap, mostly an edge of absorption, by 0.4 eV on average, and was usually too wide.", "Coordinates of k are in the reciprocal axes of the conventional cell.", "The remaining notes are on the crystal's structure and ground state.", "A crystal with this formula and space group has been made, but this one began from another, predicted structure, and needn't have the same arrangement of atoms.", "r²SCAN puts Cu's and Ag's filled d levels too high, so such a compound's gap is typically 1 to 2 eV too narrow, and can close."], "caution": "Some of these results are doubtful; see the notes after them.", "structure": {"cell": {"a": 5.44, "b": 4.912, "c": 13.812, "beta": 98.49}, "sites": [["Ag", "4e", 0.174, -0.0317, 0.4158], ["V", "4e", 0.3411, -0.0018, 0.1419], ["O", "4e", 0.1692, 0.7036, 0.5712], ["F", "4e", 0.1164, 0.2875, 0.6878], ["F", "4e", 0.3892, 0.2216, 0.5599], ["F", "4e", 0.3508, 0.3906, 0.3718], ["F", "4e", 0.3809, 0.6749, 0.7592]], "relaxed_in": "r²SCAN", "starting_structure": "a calculated one from the Alexandria database"}, "values": {"refractive_index_at_long_wavelengths": 1.9, "electronic_permittivity": 3.61, "refractive_index_at_589_nm": 1.98, "refractive_index_at_589_nm_by_polarisation": {"at 28° from c": 1.9, "along b": 2.01, "at 37° from a": 2.02}, "birefringence_at_long_wavelengths": 0.108, "birefringence_at_589_nm": 0.122, "abbe_number": 14, "onset_of_direct_absorption_at_1_per_μm_eV": 3.32, "onset_above_band_gap_eV": 0.02, "onset_of_direct_absorption_at_10_per_μm_eV": 3.48, "direct_absorption_at_589_nm_per_μm": 0, "efficiency_of_an_ideal_solar_cell_0.5_μm_thick_by_direct_absorption_percent": 2.2}, "ground_state": {"method": "r²SCAN", "program": "dft", "energy_above_hull_meV_per_atom": 0, "magnetic_order": "none"}, "notes_on_the_results": {"notes": ["Every transition is moved up by 1.48 eV, which makes the least direct gap 3.30 eV, as in HSE06. That is also its band gap, to within 0.02 eV.", "The transition across r²SCAN's least direct gap, at the zone-boundary point k = (0.5, 0, 0), is weak: its Kane energy 2|p|²/m is 0.01 eV, as a mean over polarisations. That is summed over the 2 transitions within about 0.03 eV of the lowest. No transition at that point up to 3.0 eV higher has a mean Kane energy of 1 eV.", "Some polarisation reaches 1 per μm at 3.30 eV, and at 3.39 eV all of them do, a spread of 0.10 eV. The first polarisation lies at 5° from a and the last at 21° from c, 83° apart.", "Up to 10 eV, the mean ε₂, smoothed by 0.1 eV, has peaks of 2.2 at 3.6 eV, 3.4 at 4.8 eV and 5.3 at 6.8 eV.", "Spin–orbit coupling, which is left out, narrows the band gap by 0.06 eV, and may move the onsets by as much.", "The remaining notes are on the crystal's structure and ground state.", "The crystal's relaxation moved far from the starting structure."]}, "run_times": {"this_property": ["HSE06 single point with band energies (28 atoms, 36 k-points, bands at 5 k-points): 53 s on 16 vCPUs (AMD EPYC).", "r²SCAN single point with independent-particle optics (28 atoms, 50 k-points, 232 bands, k·p interpolation between the k-points): 2.5 min on 4 vCPUs (AMD EPYC).", "r²SCAN single point with independent-particle optics (28 atoms, 50 k-points, 1 k-point for the optics, 60 empty bands): 18 s on 16 vCPUs (AMD EPYC).", "Together these used 29 vCPU-minutes."]}}